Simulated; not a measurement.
{"formula": "SmBiW2O9", "space_group": "Pnma", "property": "relaxed structure and ground state", "method": {"name": "BLYP", "program": "our DFT code", "in_general": "The crystal is relaxed with density functional theory in our DFT code, a plane-wave PAW code, using BLYP, a GGA functional, with spin. DFT starts from a learned potential's guess (PET-MAD or PET-OMat) where that lies near the starting structure, and from the starting structure too where the guess goes far. A few collinear magnetic orders are tried wherever a moment survives, and the relaxation keeps the starting symmetry unless such an order lowers it. All this is at 0 K, for perfectly ordered crystals, without zero-point energy, spin–orbit coupling, a Hubbard U or long-range dispersion forces.", "caveats": ["Sm's empty 4f level may really lie below the conduction band, and narrow the gap.", "Holding 4f in the core can leave false steps in formation energy against La and Lu, which keep it in the valence. We haven't measured them in BLYP. A frozen 4f shell overstates the lanthanides' contraction. In our r²SCAN tests against measured cells, insulators' volumes were typically 2% too large with Pr or Nd and 1 to 2% too small with Dy to Tm, against 0.5% too large with Y, La or Lu.", "Spin–orbit coupling, which is left out, may narrow this gap. In our tests on 266 insulators with bismuth, pooled over methods from PBE and r²SCAN to hybrids and G₀W₀, it took 0.45 eV off the gap in the median, and up to 1.7.", "Our PAW files hold the 4f electrons of Sm in the core, as those of a trivalent ion, so its 4f moments and levels are left out unless a method treats that shell by name."]}, "notes": ["Sm is calculated as trivalent, with its 4f electrons held in the core, so their moment and levels are left out. Its PAW file is pslibrary's, regenerated by Quantum ESPRESSO 7.5's atomic code with an added f projector that was set by agreement with VASP.", "Holding 4f in the core can leave false steps in formation energy against La and Lu, which keep it in the valence. We haven't measured them in BLYP. A frozen 4f shell overstates the lanthanides' contraction. In our r²SCAN tests against measured cells, insulators' volumes were typically 2% too large with Pr or Nd and 1 to 2% too small with Dy to Tm, against 0.5% too large with Y, La or Lu. Sm's empty 4f level may really lie below the conduction band, and narrow the gap."], "values": {"volume_Å3_per_atom": 15.16, "density_g_per_cm3": 7.34, "formation_energy_eV_per_atom": -2.457, "band_gap_eV": 2.94, "least_direct_gap_eV": 3.04, "magnetic_order_without_4f_moments": "none"}, "structure": {"cell": {"a": 33.284, "b": 5.809, "c": 4.079}, "sites": [["Sm", "4c", 0.1677, 0.25, 0.2261], ["Bi", "4c", 0.0255, 0.25, 0.8006], ["W", "4c", 0.2932, 0.25, 0.2914], ["W", "4c", 0.4201, 0.25, 0.7874], ["O", "4c", 0.2402, 0.25, 0.2187], ["O", "4c", 0.2969, 0.25, 0.731], ["O", "4c", 0.4255, 0.25, 0.2275], ["O", "8d", 0.03, 0.5243, 0.2265], ["O", "8d", 0.1129, 0.5069, 0.227], ["O", "8d", 0.1801, 0.0226, 0.7209]], "relaxed_in": "BLYP", "starting_structure": "a measured one from the Crystallography Open Database", "before_relaxation": {"space_group": "Pnma", "cell": {"a": 32.38, "b": 5.664, "c": 3.996}, "sites": [["Sm", "4c", 0.1665, 0.25, 0.236], ["Bi", "4c", 0.0275, 0.25, 0.7956], ["W", "4c", 0.294, 0.25, 0.3001], ["W", "4c", 0.4223, 0.25, 0.7982], ["O", "4c", 0.241, 0.25, 0.225], ["O", "4c", 0.2981, 0.25, 0.74], ["O", "4c", 0.4281, 0.25, 0.238], ["O", "8d", 0.028, 0.5203, 0.2371], ["O", "8d", 0.111, 0.5039, 0.24], ["O", "8d", 0.1787, 0.024, 0.733]]}}, "measured": ["Measured at an unlisted temperature: a = 32.380 Å, b = 5.664 Å and c = 3.996 Å (Li et al., Dalton Transactions, 2011; COD 7016237). The relaxed volume is 7.6% larger. In the measured cell, the relaxed fractional coordinates put every atom within 0.10 Å of its measured place."], "notes_on_the_results": {"notes": ["Relaxed SmBiW₂O₉: space group Pnma, 52 atoms in the primitive cell, 15.16 Å³ per atom, 7.34 g/cm³", "Neighbours: Sm has 7 O at 2.35 to 2.48 Å [2 more O at 3.13 Å]. Bi has 6 O (2 at 2.27, 2 at 2.36 and 2 at 2.84 Å) [2 more O at 3.34 Å]. W1 has 5 O (4 at 1.79 to 1.84 and 1 at 2.29 Å) [WO₅ trigonal bipyramid]. W2 has 6 O (3 at 1.80 to 1.81 and 3 at 2.13 to 2.29 Å) [WO₆ octahedron, uneven bonds, angles 76 to 103°]. O1 and O5 have 1 W at 1.79 to 1.81 Å and 1 Sm at 2.35 to 2.41 Å. O2 and O3 have 2 W (1 at 1.80 and 1 at 2.29 Å) (170 to 173° apart). O4 has 1 W at 2.13 Å and 3 Bi (1 at 2.27, 1 at 2.36 and 1 at 2.84 Å). O6 has 1 W at 1.84 Å and 2 Sm at 2.45 and 2.48 Å. The shortest Bi–W distance is 3.53 Å, Sm–W 3.64 Å and Bi–Bi 3.74 Å.", "DFT ends in this structure both from the starting structure and from a learned potential's guess.", "Formation energy: −2.457 eV per atom, from rhombohedral Sm (space group R-3m), rhombohedral Bi (space group R-3m), bcc W (space group Im-3m) and O₂ molecules.", "Magnetism: no moments survive from a start with parallel spins. Sm's 4f moment is left out, since its 4f electrons are held in the core.", "Band gap (BLYP): 2.94 eV, indirect, from a point near k = (0, 0.33, 0.5) to a point near k = (0, 0, 0.41). The least direct gap is 3.04 eV, at a point near k = (0, 0, 0.43). Spin–orbit coupling, which is left out, may narrow this gap. In our tests on 266 insulators with bismuth, pooled over methods from PBE and r²SCAN to hybrids and G₀W₀, it took 0.45 eV off the gap in the median, and up to 1.7. Here k is in the reciprocal axes of the conventional cell."]}, "run_times": {"this_calculation": ["The learned potential PET-OMat, first guess at the structure, which DFT may not use (52 atoms): 18 s on 4 vCPUs (AMD EPYC).", "Our DFT code, BLYP single point, 3 runs (52 atoms): from 29 s (56 k-points) to 49 s (20 k-points, spin-polarised) on 16 vCPUs, summing to 1.9 min.", "Our DFT code, BLYP relaxation, 2 runs (52 atoms): 72 s (18 k-points, 7 steps) and 3.7 min (20 k-points, 16 steps) on 16 vCPUs (AMD EPYC).", "Our DFT code, BLYP single point with band energies, 3 runs (52 atoms, 20 k-points): from 21 s (bands at 21 k-points) to 28 s (bands at 37 k-points) on 16 vCPUs (AMD EPYC), summing to 70 s.", "Together these used 2.1 vCPU-hours."]}}